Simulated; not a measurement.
{"material": "Al0.67Sc0.33N with La on 16.7% of the cation sites, stress-free", "wanted": "its permittivity, stiffness and piezoelectric constants", "series": ["Wurtzites with 8 La on cation sites, in a cell of 48 formula units, stress-free: the host changes", "Al0.67Sc0.33N with 8 X on cation sites, in a cell of 48 formula units, stress-free: the element X changes", "Al0.67Sc0.33N with n La on cation sites, in a cell of 48 formula units, stress-free: the number n changes"], "method": "Plane-wave PAW DFT in our DFT code, at 0 K, in a neutral periodic cell of 48 formula units, Al24Sc16La8N48, with a smooth cutoff centred at 570 eV (510 in HSE06). Structures were searched with the learned potential PET-MAD, and relaxed on the forces of r²SCAN+rVV10. The cations are in one fixed quasi-random arrangement. The cell's a and c are relaxed, and it keeps its hexagonal shape. Values in r²SCAN, PBEsol, LDA and HSE06 are each relaxed again in that functional, on its own lattice. Gaps are between the last filled and the first empty level on four k-points that include Γ, after a search for lower electronic states. Optical permittivities and Born charges are by perturbation theory, on k-points that our DFT code refines. The ions' harmonic response, the stiffness and the Berry phases are by finite differences on the k-point (¼, ¼, ¼), and in HSE06 on those four points.", "definitions": "Permittivities are relative and at fixed strain, stiffnesses are at fixed field, and piezoelectric constants are the proper ones. All are those of one domain, with no part from moving walls, hopping defects or a change of phase. Axis 3 is c, from a cation to the anion that it bonds along c, and the tensors are averaged about it. d33f = e33/C33 and e31f = e31 − e33·C13/C33 are a clamped film's, kt² = e33²/(e33² + ε₀·ε33·C33), and the sound speed is the longitudinal one at open circuit. The effective polar frequency is that at which one vibration with all the Born charges' strength would give the ions' part of the permittivity. The shifts are means along axis 3, for a field or a strain along it, and linearity is tested only there. Coordinations are Hoppe's effective ones.", "known_errors": ["Mean errors of r²SCAN+rVV10 against measurements at room temperature, with marks that were set beforehand: undoped wurtzites' stiffness, 5% on 15 values (mark 10%); undoped wurtzites' piezoelectric constants, 17% on 6 values (mark 20%); undoped wurtzites' static permittivity, 8% on 5 values (mark 15%); AlScN's stiffness, 5% on 14 values (mark 10%) and 8% on 6 changes with doping (mark 50%); AlScN's piezoelectric constants e, 10% on 11 values (mark 20%) and 22% on 2 changes with doping (mark 50%); AlScN's piezoelectric constants d, 13% on 7 values (mark 30%); d33 in wurtzite alloys other than AlScN, 57% on 4 values (mark 30%), which misses; their gain in d33, 37% on 6 changes with doping (mark 50%); AlN alloys' coupling, 36% on 7 values (mark 30%) and 65% on 2 changes with doping (mark 50%), which misses; AlN alloys' sound speed, 6% on 5 values (mark 7%) and 20% on 3 changes with doping (mark 50%); AlN alloys' static permittivity, 19% on 8 values (mark 20%); wurtzites' optical permittivity, 12% on 11 values (mark 10%) and 37% on 5 changes with doping (mark 50%), which misses.", "For AlN and its alloys alone, the sizes were off by these amounts: static permittivity −35 to +15% (9 values); constants e −13 to +24% (14 values); constants d −22 to +28% (9 values); coupling −4 to +94% (7 values); stiffness −16 to +14% (19 values); optical permittivity −6 to −3% (3 values).", "Most alloys' measured values are films' or resonators', and laboratories differ by up to about half, so that error may not all be the method's. Strained films, GaN's piezoelectric constants and hosts other than AlN, GaN and ZnO weren't checked against measurements.", "Against denser k-meshes, in three alloys, the semilocal permittivities, stiffnesses and e33 moved by 0.2% at most, and the shears' e by under 2%.", "In 8 polar cells VASP, along our DFT code's patterns of shifts, differed on average by 12.6% in the ions' part of ε33, 1.2% in e33 and 0.3% in C33.", "In 12 nitride alloys, the standard deviation between two or three quasi-random arrangements was 0 to 8% in e33, 1 to 12% in d33f and 0 to 5% in ε33."], "phases": {"wurtzite": {"static_permittivity_33": {"r²SCAN+rVV10": 16.73, "r²SCAN": 16.84, "PBEsol": 17.82, "LDA": 17.49, "HSE06": 16.27}, "static_permittivity_11": {"r²SCAN+rVV10": 13.52, "r²SCAN": 13.49, "PBEsol": 14.28, "LDA": 14.16, "HSE06": 12.86}, "optical_permittivity_33": {"r²SCAN+rVV10": 5.95, "r²SCAN": 5.91, "PBEsol": 6.58, "LDA": 6.57, "HSE06": 5.52}, "optical_permittivity_11": {"r²SCAN+rVV10": 5.84, "r²SCAN": 5.8, "PBEsol": 6.41, "LDA": 6.41, "HSE06": 5.41}, "e33_C_per_m2": {"r²SCAN+rVV10": 2.1, "r²SCAN": 2.02, "PBEsol": 2.26, "LDA": 2.35, "HSE06": 2.1}, "e31_C_per_m2": {"r²SCAN+rVV10": -0.72, "r²SCAN": -0.7, "PBEsol": -0.72, "LDA": -0.76, "HSE06": -0.7}, "e15_C_per_m2": {"r²SCAN+rVV10": -0.51, "r²SCAN": -0.48, "PBEsol": -0.51, "LDA": -0.55, "HSE06": -0.47}, "d33_pm_per_V": {"r²SCAN+rVV10": 22.0, "r²SCAN": 20.6, "PBEsol": 27.8, "LDA": 28.4, "HSE06": 21.9}, "d31_pm_per_V": {"r²SCAN+rVV10": -9.8, "r²SCAN": -9.2, "PBEsol": -12.0, "LDA": -12.3, "HSE06": -9.6}, "d15_pm_per_V": {"r²SCAN+rVV10": -7.3, "r²SCAN": -6.8, "PBEsol": -7.6, "LDA": -7.9, "HSE06": -6.3}, "d33f_pm_per_V": {"r²SCAN+rVV10": 10.58, "r²SCAN": 10.11, "PBEsol": 12.61, "LDA": 12.63, "HSE06": 10.58}, "e31f_C_per_m2": {"r²SCAN+rVV10": -1.94, "r²SCAN": -1.85, "PBEsol": -2.15, "LDA": -2.25, "HSE06": -1.93}, "thickness_coupling_kt2_percent": {"r²SCAN+rVV10": 13.0, "r²SCAN": 12.0, "PBEsol": 15.3, "LDA": 16.1, "HSE06": 13.4}, "C33_GPa": {"r²SCAN+rVV10": 198, "r²SCAN": 200, "PBEsol": 179, "LDA": 186, "HSE06": 198}, "C11_GPa": {"r²SCAN+rVV10": 207, "r²SCAN": 209, "PBEsol": 197, "LDA": 204, "HSE06": 213}, "C12_GPa": {"r²SCAN+rVV10": 125, "r²SCAN": 123, "PBEsol": 124, "LDA": 130, "HSE06": 124}, "C13_GPa": {"r²SCAN+rVV10": 115, "r²SCAN": 114, "PBEsol": 113, "LDA": 118, "HSE06": 116}, "C44_GPa": {"r²SCAN+rVV10": 71, "r²SCAN": 71, "PBEsol": 68, "LDA": 70, "HSE06": 74}, "sound_speed_along_c_km_per_s": {"r²SCAN+rVV10": 7.38, "r²SCAN": 7.39, "PBEsol": 7.1, "LDA": 7.17, "HSE06": 7.41}, "gap_eV": {"r²SCAN+rVV10": 2.48, "r²SCAN": 2.5, "PBEsol": 2.1, "LDA": 2.12, "HSE06": 3.26}, "lattice_constants_A": {"r²SCAN+rVV10": [3.417, 5.159], "r²SCAN": [3.423, 5.174], "PBEsol": [3.419, 5.129], "LDA": [3.392, 5.082], "HSE06": [3.422, 5.154]}, "what_explains_them_in_r²SCAN+rVV10": {"c_over_a": 1.51, "mean_u": 0.3998, "least_and_most_buckling_of_a_column_A": [0.2, 0.72], "volume_per_cation_site_A3": 26.08, "density_g_per_cm3": 4.179, "by_element": {"Al": {"coordination": 3.9, "bond_A": 1.922, "bader_charge_e": 2.48, "born_charge_11_33_e": [2.68, 2.7], "shift_against_N_pm_per_MV_per_cm": 0.33, "shift_against_N_pm_per_percent_of_strain": 0.9}, "Sc": {"coordination": 4.1, "bond_A": 2.112, "bader_charge_e": 1.87, "born_charge_11_33_e": [3.08, 3.39], "shift_against_N_pm_per_MV_per_cm": 0.57, "shift_against_N_pm_per_percent_of_strain": 1.95}, "La": {"coordination": 4.2, "bond_A": 2.377, "bader_charge_e": 1.81, "born_charge_11_33_e": [3.91, 3.89], "shift_against_N_pm_per_MV_per_cm": 0.66, "shift_against_N_pm_per_percent_of_strain": 1.79}, "N": {"coordination": 3.4, "bond_A": 1.99, "bader_charge_e": -2.16, "born_charge_11_33_e": [-3.02, -3.13]}}, "largest_shear_stress_that_the_held_shape_leaves_GPa": 1.8, "effective_polar_frequency_11_33_per_cm": [466, 408], "ions'_part_of_the_permittivity_33": {"linear": 10.77, "between fields of ±1 MV/cm": 10.74}, "with_the_ions_clamped": {"e33_C_per_m2": -0.6, "C33_GPa": 325}, "ions'_part_of_e33_C_per_m2": {"linear": 2.7, "between strains of ±0.5%": 2.7}}}}, "changes": {"from": "AlN with Sc on 33.3% of the cation sites, stress-free", "the wurtzite phase's static permittivity along c": {"r²SCAN+rVV10": 3.8, "r²SCAN": 3.95, "PBEsol": 3.91, "LDA": 3.73, "HSE06": 3.49, "methods_agree_on_the_sign": "yes"}, "the wurtzite phase's e33, in C/m²": {"r²SCAN+rVV10": -0.42, "r²SCAN": -0.39, "PBEsol": -0.43, "LDA": -0.5, "HSE06": -0.43, "methods_agree_on_the_sign": "yes"}, "the wurtzite phase's d33 with its plane clamped, in pm/V": {"r²SCAN+rVV10": -1.48, "r²SCAN": -1.21, "PBEsol": -1.91, "LDA": -2.66, "HSE06": -1.59, "methods_agree_on_the_sign": "yes"}, "the wurtzite phase's thickness coupling kt², in %": {"r²SCAN+rVV10": -8.0, "r²SCAN": -7.3, "PBEsol": -8.7, "LDA": -10.3, "HSE06": -8.0, "methods_agree_on_the_sign": "yes"}, "the wurtzite phase's C33, in GPa": {"r²SCAN+rVV10": -11, "r²SCAN": -13, "PBEsol": -6, "LDA": -1, "HSE06": -10, "methods_agree_on_the_sign": "too close to tell"}}, "r²SCAN+rVV10_structure_of_the_wurtzite_phase": {"cell_A": [[10.25, 0.0, 0.0], [0.0, 11.836, 0.0], [0.0, 0.0, 10.317]], "fractional_positions": {"Al": "0.0022 0.0075 0.0059; 0.1667 0.2363 0.0179; 0.9897 0.1487 0.2456; 0.9941 0.9971 0.4979; 0.9970 0.1445 0.7540; 0.1637 0.9316 0.2514; 0.0252 0.5071 0.5141; 0.0011 0.6775 0.7742; 0.1566 0.9248 0.7571; 0.3472 0.1628 0.2533; 0.5011 0.4013 0.2732; 0.5147 0.2474 0.4940; 0.3529 0.5019 0.0150; 0.4922 0.7562 0.0136; 0.4992 0.9283 0.2513; 0.4797 0.7606 0.4952; 0.4925 0.9169 0.7600; 0.8468 0.2368 0.0022; 0.6705 0.1746 0.2422; 0.8419 0.2317 0.4998; 0.6733 0.1546 0.7602; 0.8318 0.9299 0.2472; 0.6337 0.5039 0.4625; 0.8398 0.9235 0.7734", "Sc": "0.1818 0.4138 0.2244; 0.0080 0.4893 0.0006; 0.1711 0.7627 0.9829; 0.1513 0.7655 0.5174; 0.3259 0.9987 0.0037; 0.4913 0.2525 0.9868; 0.3331 0.9937 0.4876; 0.3313 0.1538 0.7417; 0.5070 0.4074 0.7053; 0.3349 0.6875 0.2420; 0.3422 0.5240 0.4769; 0.3306 0.6810 0.7462; 0.6645 0.0046 0.9893; 0.8521 0.3896 0.2844; 0.8294 0.7640 0.9926; 0.6479 0.6790 0.2350", "La": "0.1544 0.2511 0.4738; 0.1969 0.4122 0.7666; 0.0008 0.6753 0.2441; 0.6688 0.0192 0.5012; 0.8464 0.3967 0.7187; 0.6707 0.4704 0.0348; 0.8074 0.7471 0.5180; 0.6388 0.6554 0.7652", "N": "0.0003 0.9982 0.1888; 0.1672 0.2265 0.2084; 0.9697 0.1409 0.4269; 0.1739 0.4472 0.4342; 0.9958 0.9905 0.6911; 0.1493 0.2223 0.7007; 0.0054 0.1633 0.9465; 0.1929 0.4055 0.0040; 0.9973 0.4811 0.1953; 0.1813 0.7850 0.1810; 0.9995 0.6583 0.4713; 0.1492 0.9306 0.4361; 0.0236 0.5294 0.7072; 0.1516 0.7655 0.7289; 0.0010 0.6663 0.9646; 0.1509 0.9352 0.9385; 0.3348 0.0071 0.2105; 0.5019 0.2539 0.1934; 0.3714 0.1613 0.4375; 0.4897 0.4008 0.4559; 0.3274 0.9850 0.7015; 0.5215 0.2266 0.6823; 0.3205 0.1677 0.9464; 0.4790 0.4189 0.9163; 0.3731 0.5033 0.2013; 0.4913 0.7799 0.1907; 0.3189 0.6983 0.4465; 0.4966 0.9067 0.4314; 0.3589 0.5232 0.6752; 0.4873 0.7767 0.6783; 0.3478 0.6597 0.9565; 0.4892 0.9032 0.9425; 0.6614 0.0127 0.2088; 0.8382 0.2288 0.1843; 0.6781 0.2087 0.4211; 0.9064 0.3828 0.4795; 0.6633 0.9915 0.7432; 0.8325 0.1952 0.6797; 0.6774 0.1798 0.9419; 0.8560 0.3891 0.9502; 0.6713 0.4783 0.2724; 0.8096 0.7772 0.2003; 0.6088 0.6591 0.4396; 0.8513 0.9191 0.4297; 0.6678 0.4922 0.6428; 0.8411 0.7619 0.7577; 0.6502 0.6686 0.0010; 0.8464 0.9388 0.9541"}}, "run_times": ["one phase's search with PET-MAD, and its r²SCAN+rVV10 relaxations in our DFT code, 2 runs (96 atoms): 278 to 316 s each on 8 vCPUs (AMD EPYC).", "r²SCAN+rVV10 relaxations and responses to fields and strains, for 1 phase, in our DFT code (96 atoms): 1,541 s on 16 vCPUs (Intel Xeon).", "the phases relaxed again in r²SCAN, in our DFT code, with steps from PET-MAD (96 atoms): 123 s on 8 vCPUs (AMD EPYC).", "r²SCAN relaxations and responses to fields and strains, for 1 phase, in our DFT code (96 atoms): 984 s on 16 vCPUs (AMD EPYC).", "the phases relaxed again in PBEsol, in our DFT code, with steps from PET-MAD (96 atoms): 99 s on 8 vCPUs (AMD EPYC).", "PBEsol relaxations and responses to fields and strains, for 1 phase, in our DFT code (96 atoms): 529 s on 16 vCPUs (AMD EPYC).", "the phases relaxed again in LDA, in our DFT code, with steps from PET-MAD (96 atoms): 57 s on 8 vCPUs (AMD EPYC).", "LDA relaxations and responses to fields and strains, for 1 phase, in our DFT code (96 atoms): 653 s on 16 vCPUs (AMD EPYC).", "HSE06 relaxations and responses to fields and strains, for 1 phase, in our DFT code (96 atoms): 177 s on one H200."]}